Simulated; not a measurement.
{"step": "MoCl5* + SiH3* → MoCl4* + SiH3Cl*", "face": "tetragonal MoSi₂(110)", "about": "Part of a network of reactions for the thermal atomic layer deposition of MoSi2 on itself. The slab was cut from the crystal at rev-vdW-DF2's lattice (a = 3.215, c = 7.867 Å), and is 6.8 Å thick, with its lowest 50% of atoms held and Mo and Si outermost. In rev-vdW-DF2 its surface energy is 8% above that of the lowest face that was tried, (112), at chemical potentials midway between those of the film's equilibria with its two neighbouring solids. In rev-vdW-DF2's tests of this slab with Cl, CO and an adatom, a finer k-mesh than the energies' moved an energy of adsorption by up to 0.005 eV (0.2%), a wider cell (where the site was the same) by 0.007 eV (0.3%), and more held layers by 0.04 eV (2.1%), where the percentages are of those energies' mean size. The film is taken to be this form of the crystal, though it may grow in another, or be amorphous.", "method": "Plane-wave PAW DFT in our DFT code. rev-vdW-DF2 made the structures and vibrations, from starts that learned potentials proposed, and r²SCAN+rVV10, optB88-vdW and RPBE are single points on those structures. optB88-vdW is close kin to rev-vdW-DF2, so their agreement shows little, and RPBE has no dispersion, so it binds large fragments too weakly. A star marks what is adsorbed. Each fragment is alone in its cell on a clean face, where a film that grows is crowded and rough. Energies are electronic, with no zero-point energy unless they say so. The slab is Mo28Si56, with its lowest 42 atoms held, in a cell of 1.25 nm² by 25 Å, with a dipole correction. Its k-mesh is 2×2 shifted for structures and 3×3 for energies, which are extrapolated from a Gaussian smearing of 0.2 eV. Each energy had a search for lower electronic states. rev-vdW-DF2's also tested for a magnet, and the other methods have spin only where it found one. Wavenumbers are with the slab held still, so by the reduced mass the stretch of a bond to one of its atoms is too low, by up to about half where that atom is much the lighter. Reactants and products are each at their lowest found, and apart, from runs that aren't among those timed here. For a metal complex that any cycle doses, a whole silane, H2, O2, O3 and N2O, that is only among the forms in which it lands from the gas. Atoms count as bonded within 1.22 times the sum of their covalent radii plus 0.1 Å, and hollows of different stacking aren't told apart.", "search": "The learned potential PET-MAD began 18 scans and 40 guesses with the bonds half made, and refined the lowest, which it also tried at 24 other places. Another learned potential climbed from 32 copies of the lowest tops. DFT tried 3 of the lowest paths, and a lower one may exist. Moves between sites and conformers are taken to be faster than the step. One calculator jumped between all these structures, which is the likely cause of any warning on its trajectory's energy.", "known_errors": ["Against 15 barriers of small molecules on Ru, Rh, Ir and NiAl, derived from measurements (three are those of functionals that match molecular beams, one of them RPBE), the mean absolute error was 0.41 eV (46% of the mean size) in rev-vdW-DF2, 0.50 (55%) in r²SCAN+rVV10, 0.35 (39%) in optB88-vdW and 0.16 (18%) in RPBE. On average rev-vdW-DF2 put the 7 from the gas 0.56 eV (77%) too low, the 5 splittings on the surface 0.29 eV (31%) too low and the 3 recombinations 0.28 eV (22%) too high. In rev-vdW-DF2, 29 differences between them of over 0.2 eV (0.87 on average) were 58% off, and 86% had the right sign. So rev-vdW-DF2 missed our pass mark (0.2 eV and 25%, with differences under 50% off and 85% right in sign). RPBE met it. Trends between faces are barely tested. No measured case had a halogen, a precursor or a large ligand, or was on Mo or a silicide.", "In all 26 whole reactions that were checked against tabulated enthalpies (of metal halides, carbonyls and RuO₄), all four methods put the way from the gaseous precursor to the film too far uphill, by a mean 1.6 to 1.9 eV a molecule (47% to 57% of the mean size). Their spread doesn't show this error, and how it's shared among the steps is unknown.", "A random 162 steps were searched again on PET-MAD alone, about three times as hard and from another seed. In rev-vdW-DF2 its top was over 0.1 eV lower (about 14% of a typical barrier) in 24, and that much higher in 11. Only 10 of the lower ones were converged saddles that lead to the products, and those were at most 0.5 eV lower.", "As a test of the program alone, VASP made r²SCAN+rVV10 single points on the same structures for 1099 steps of smaller fragments without spin. Its barriers differed from our DFT code's by a mean 0.004 eV (0.6% of their mean size), and by at most 0.03."], "outcome": "The top is a saddle that was converged on DFT's forces, with a negative curvature along its mode. DFT relaxations from its two sides gave the structures before and after it. Those could stop at 0.05 eV/Å, so either may be a shelf and no true minimum.", "top_above_the_reactants_eV": {"rev-vdW-DF2": 0.59, "r²SCAN+rVV10": 0.57, "optB88-vdW": 0.59, "RPBE": 0.66, "range": "0.09 eV, 15% of their mean size (0.02 eV without RPBE)"}, "reaction_energy_eV": {"rev-vdW-DF2": -0.42, "r²SCAN+rVV10": -0.47, "optB88-vdW": -0.4, "RPBE": -0.35, "range": "0.12 eV, 29% of their mean size (0.07 eV without RPBE)", "signs": "agree"}, "rates": {"about": "By transition-state theory, at kT/h over the highest in free energy of the top and the two sides, with no tunnelling, diffusion or count of equivalent paths. Where two fragments meet, a constant is per site, and is to be multiplied by both coverages. The adsorbate's atoms vibrate harmonically on a rigid slab, with imaginary modes and those under 50 cm⁻¹ raised to that, which understates the entropy of what is loosely bound.", "°C": [200, 300, 400], "forward": {"rev-vdW-DF2_zero_point_change_to_the_top_eV": 0.0, "rev-vdW-DF2_prefactor_over_the_top_at_300_°C_per_s": "4.6e+12", "log10_rate_constant_per_s": {"rev-vdW-DF2": [6.4, 7.5, 8.3], "r²SCAN+rVV10": [6.6, 7.6, 8.4], "optB88-vdW": [6.3, 7.4, 8.2], "RPBE": [5.6, 6.8, 7.7], "range": [1.0, 0.8, 0.7], "range_without_RPBE": [0.3, 0.2, 0.2]}}, "backward": {"rev-vdW-DF2_zero_point_change_to_the_top_eV": 0.0, "rev-vdW-DF2_prefactor_over_the_top_at_300_°C_per_s": "2.2e+12", "log10_rate_constant_per_s": {"rev-vdW-DF2": [1.6, 3.5, 4.8], "r²SCAN+rVV10": [1.2, 3.2, 4.6], "optB88-vdW": [1.8, 3.6, 4.9], "RPBE": [1.6, 3.5, 4.8], "range": [0.6, 0.4, 0.3], "range_without_RPBE": [0.6, 0.4, 0.3]}}}, "in_rev-vdW-DF2": {"apart": {"MoCl5*": "Mo to 2 Mo and 2 Si; Cl to 1 Mo and 1 Si (×2); Cl to 1 Mo (×2)", "SiH3*": "Si to 1 Mo and 1 Si; H to 1 Mo", "MoCl4*": "Mo to 2 Mo and 2 Si; Cl to 1 Mo (×4)", "SiH3Cl*": "Si to 1 Mo; H to 1 Mo; Cl to 1 Mo"}, "along_the_path": {"before": {"eV_against_the_top_on_the_structures_mesh": -0.31, "parting_Mo1–Cl4_Å": 2.58, "forming_Cl4–Si7_Å": 3.52, "bonded": "Mo to 2 Mo and 2 Si; Cl to 1 Mo and 1 Si (×2); Cl to 1 Mo (×2); Si to 1 Mo and 1 Si; H to 1 Mo"}, "top": {"eV_against_the_top_on_the_structures_mesh": 0.0, "parting_Mo1–Cl4_Å": 3.17, "forming_Cl4–Si7_Å": 2.87, "bonded": "Mo to 2 Mo and 2 Si; Cl to 1 Mo and 1 Si; Cl to 1 Mo (×3); Si to 1 Mo and 1 Si; H to 1 Mo"}, "after": {"eV_against_the_top_on_the_structures_mesh": -0.34, "parting_Mo1–Cl4_Å": 4.48, "forming_Cl4–Si7_Å": 2.39, "bonded": "Mo to 2 Mo and 2 Si; Cl to 1 Mo (×4); Si to 1 Mo; H to 1 Mo"}}, "at_the_top": {"bonds_to_the_slab_Å": {"Mo1–Si(s)": [2.55, 2.55], "Mo1–Mo(s)": [3.07, 3.13], "Cl2–Si(s)": [2.69], "Cl2–Mo(s)": [2.79], "Cl4–Mo(s)": [2.63], "Cl5–Mo(s)": [2.45], "Cl6–Mo(s)": [2.45], "Si7–Mo(s)": [2.51], "Si7–Si(s)": [2.75], "H9–Mo(s)": [1.87]}, "own_bonds_Å": {"Mo1–Cl2": 2.5, "Mo1–Cl3": 2.36, "Mo1–Cl5": 2.44, "Mo1–Cl6": 2.42, "Si7–H8": 1.49, "Si7–H9": 1.68, "Si7–H10": 1.5}, "bader_charge_e": -1.38, "bader_charges_e": {"Mo1": 1.2, "Cl2": -0.5, "Cl3": -0.51, "Cl4": -0.55, "Cl5": -0.52, "Cl6": -0.52, "Si7": 1.8}, "work_function_eV": {"clean": 4.45, "with_it": 5.47}, "d_band_centre_of_the_bonded_atoms_when_clean_eV": -0.11, "moment_of_the_cell_μB": 0.94, "largest_move_of_a_slab_atom_Å": 0.12, "wavenumbers_cm-1": "85i 57 67 82 94 97 116 121 131 147 150 157 188 201 237 242 259 275 281 301 350 388 469 626 674 911 1204 1420 2126 2182", "structure_Å": "Mo1 0.00 0.00 2.09; Cl2 1.54 1.94 2.34; Cl3 -0.09 -0.14 4.44; Cl4 -1.60 -2.73 2.33; Cl5 -1.91 1.47 2.44; Cl6 1.87 -1.51 2.41; Si7 0.22 -4.95 2.24; H8 1.13 -4.21 3.16; H9 1.19 -6.24 1.79; H10 -0.90 -5.55 3.01; Si(s) -0.97 -1.05 -0.02; Si(s) 0.79 1.06 -0.08; Mo(s) 1.65 -1.48 -0.03; Mo(s) -1.77 1.50 -0.01; Mo(s) 2.48 2.96 -0.08; Mo(s) -2.59 -2.99 -0.09; Si(s) -0.03 -3.44 -0.05; Mo(s) 0.80 -5.90 -0.01"}}, "run_times": ["a search for a fragment's poses with the learned potential PET-MAD (90 atoms): 1,085 s on 16 vCPUs (Intel Xeon).", "a search for a step's saddles with the learned potential PET-MAD (94 atoms): 1,201 s on 16 vCPUs (Intel Xeon).", "rev-vdW-DF2 search for a saddle and its ends in our DFT code, with the learned potential PET-MAD choosing the steps, 2 runs (94 atoms): 1,142 to 2,523 s each on 16 vCPUs (Intel Xeon).", "rev-vdW-DF2 relaxation of a slab in our DFT code (84 atoms): 23 s on 16 vCPUs (AMD EPYC).", "rev-vdW-DF2 single point on a slab in our DFT code, with a search for lower electronic states, 3 runs (84 to 94 atoms): 23 to 360 s each on 16 vCPUs (AMD EPYC, Intel Xeon).", "r²SCAN+rVV10 single point on a slab in our DFT code, with a search for lower electronic states, 2 runs (84 to 94 atoms): 89 to 286 s each on 16 vCPUs (AMD EPYC).", "optB88-vdW single point on a slab in our DFT code, with a search for lower electronic states, 2 runs (84 to 94 atoms): 34 to 230 s each on 16 vCPUs (AMD EPYC, Intel Xeon).", "RPBE single point on a slab in our DFT code, with a search for lower electronic states, 2 runs (84 to 94 atoms): 37 to 396 s each on 16 vCPUs (AMD EPYC, Intel Xeon).", "searches for saddles and their ends with a learned potential, and not DFT (94 atoms): 22 s on one shared H100.", "rev-vdW-DF2 force constants of an adsorbate by finite differences in our DFT code, 2 runs (94 atoms): 840 to 1,309 s each on 16 vCPUs (AMD EPYC)."]}